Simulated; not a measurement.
{"formula": "C12H18Cd3N12O2S4", "space_group": "P-1", "property": "relaxed structure and formation energy", "method": {"name": "r²SCAN+rVV10", "program": "dft", "known_error": "On molecular and organic crystals with hydrogen in our tests, none with a Hubbard U, it put 14 formation energies 0.1 eV per atom below their measured enthalpies, and made volumes 5% too small, on average. Its competing phases and elements may have used any of our builds. Put on one zero, their energies agreed within 0.13 meV per atom in nine of ten, but about one magnetic run in fifty ended in another state."}, "notes": ["The hull is built from a list of measured and predicted phases of these elements, in the same method. Most of those were relaxed by a learned potential and then loosely by DFT, which in a few left the potential's cell as it was.", "The formation energy leaves out zero-point energy, which matters with so much hydrogen.", "An organic compound can lie far above the hull and still keep, since its bonds change only over high barriers.", "The groups are judged by their atoms' distances, and leave out bonds to metals.", "A label such as Cd1 counts that element's sites, in the structure's order.", "The formation energy is relative to hcp Cd, graphite, O₂ molecules, N₂ molecules, H₂ molecules and orthorhombic S₈.", "Our list of phases has no other structure of this formula, so none was compared.", "The gap in r²SCAN+rVV10 is typically 20 to 30% too narrow, by our tests."], "values": {"formation_energy_eV_per_atom": -0.16, "energy_above_hull_meV_per_atom": 223, "cohesive_energy_eV_per_atom": 4.36, "band_gap_eV": 3.81, "gap_is_direct": true, "least_direct_gap_eV": 3.81, "density_g_per_cm3": 2.41, "volume_Å3_per_atom": 11.2, "magnetic_order": "none", "covalent_groups_of_non_metals_per_formula_unit": {"C3H4N3S": 4, "OH": 2}, "dimensions_of_bonding": 1, "is_polar": false, "nearest_neighbours_Å": {"O–H": 0.97, "C–H": 1.08, "C–N": 1.31, "C–S": 1.71, "Cd–O": 2.23}, "neighbours": {"Cd1": "2 O at 2.23 Å and 4 N (2 at 2.39 and 2 at 2.44 Å) [CdO₂N₄ octahedron, angles 85 to 95°]", "Cd2": "2 O at 2.26 Å, 1 N at 2.39 Å and 2 S at 2.53 and 2.59 Å [CdO₂NS₂ square pyramid]", "C1 and C5": "3 H at 1.09 Å and 1 N at 1.45 Å", "C2 and C4": "2 N at 1.33 to 1.38 Å (108° apart) and 1 S at 1.71 to 1.72 Å", "C3 and C6": "1 H at 1.08 Å and 2 N at 1.31 to 1.36 Å (N–C–N 110°)", "O": "1 H at 0.97 Å and 3 Cd (1 at 2.23 and 2 at 2.26 Å)", "N1, N2 and N5": "1 C at 1.31 to 1.33 Å, 1 N at 1.38 Å (C–N–N 108°) and 1 Cd at 2.39 to 2.44 Å", "N3 and N4": "3 C at 1.35 to 1.45 Å", "N6": "1 C at 1.31 Å and 1 N at 1.38 Å (C–N–N 107°)", "H1, H2, H3, H4, H5, H6, H7 and H9": "1 C at 1.08 to 1.09 Å", "H8": "1 O at 0.97 Å, facing 1 N at 2.08 Å (O–H···N 143°)", "S1 and S2": "1 C at 1.71 to 1.72 Å and 1 Cd at 2.53 to 2.59 Å (C–S–Cd 105 to 107°)"}, "shortest_distances_of_other_pairs_Å": {"Cd–Cd": 3.5}, "lowest_mixture_of_other_formulas": [{"formula": "C3H6N6", "space_group": "P2_1/c", "share_of_atoms": 0.458, "formation_energy_eV_per_atom": -0.23}, {"formula": "NH4CH2O2N", "space_group": "Ibam", "share_of_atoms": 0.216, "formation_energy_eV_per_atom": -0.731, "structure_is_from": "the Materials Project"}, {"formula": "C", "share_of_atoms": 0.124}, {"formula": "CdS", "space_group": "P6_3mc", "share_of_atoms": 0.118, "formation_energy_eV_per_atom": -0.786, "structure_is_from": "the Materials Project"}, {"formula": "(NH4)2S5", "space_group": "P2_1/c", "share_of_atoms": 0.049, "formation_energy_eV_per_atom": -0.3, "structure_is_from": "the Materials Project"}, {"formula": "(NH4)2S", "space_group": "Fm-3m", "share_of_atoms": 0.036, "formation_energy_eV_per_atom": -0.377, "structure_is_from": "OQMD"}], "energy_above_that_mixture_meV_per_atom": 223}, "structure": {"cell": {"a": 6.778, "b": 9.329, "c": 9.623, "alpha": 88.89, "beta": 109.6, "gamma": 94.99}, "sites": [["Cd", "1a", 0, 0, 0], ["Cd", "2i", 0.494, 0.1872, 0.987], ["C", "2i", 0.044, 0.7661, 0.5896], ["C", "2i", 0.0563, 0.1523, 0.674], ["C", "2i", 0.1141, 0.5657, 0.8706], ["C", "2i", 0.181, 0.3448, 0.1476], ["C", "2i", 0.212, 0.5819, 0.2797], ["C", "2i", 0.2582, 0.9246, 0.4698], ["O", "2i", 0.3477, 0.9936, 0.0724], ["N", "2i", 0.0227, 0.2526, 0.0699], ["N", "2i", 0.0371, 0.93, 0.2476], ["N", "2i", 0.0803, 0.8446, 0.4682], ["N", "2i", 0.0967, 0.4604, 0.1872], ["N", "2i", 0.1626, 0.6895, 0.9409], ["N", "2i", 0.2365, 0.9775, 0.3395], ["H", "2i", 0.1543, 0.812, 0.6921], ["H", "2i", 0.1162, 0.2238, 0.4133], ["H", "2i", 0.158, 0.6819, 0.2263], ["H", "2i", 0.0683, 0.6526, 0.5824], ["H", "2i", 0.2237, 0.4941, 0.8571], ["H", "2i", 0.1906, 0.5742, 0.3872], ["H", "2i", 0.3777, 0.5773, 0.2952], ["H", "2i", 0.377, 1.0008, 0.1782], ["H", "2i", 0.3968, 0.9394, 0.567], ["S", "2i", 0.2941, 0.2529, 0.7242], ["S", "2i", 0.4469, 0.3356, 0.1971]], "relaxed_in": "r²SCAN+rVV10", "before_relaxation": {"source": "a measured one from the Crystallography Open Database", "space_group": "P-1", "cell": {"a": 6.806, "b": 9.691, "c": 9.758, "alpha": 90.57, "beta": 109.66, "gamma": 94.8}, "sites": [["Cd", "1a", 0, 0, 0], ["Cd", "2i", 0.4965, 0.1798, 0.9952], ["C", "2i", 0.0331, 0.7655, 0.5717], ["C", "2i", 0.06, 0.1535, 0.6858], ["C", "2i", 0.1119, 0.5781, 0.8667], ["C", "2i", 0.1806, 0.3354, 0.1519], ["C", "2i", 0.2147, 0.5738, 0.2716], ["C", "2i", 0.2508, 0.9189, 0.4612], ["O", "2i", 0.3453, 0.9942, 0.069], ["N", "2i", 0.0249, 0.2422, 0.0806], ["N", "2i", 0.0345, 0.9256, 0.2407], ["N", "2i", 0.0723, 0.842, 0.4547], ["N", "2i", 0.0982, 0.4496, 0.1869], ["N", "2i", 0.1614, 0.7012, 0.9304], ["N", "2i", 0.235, 0.9712, 0.3363], ["H", "2i", 0.0476, 0.8285, 0.6518], ["H", "2i", 0.1063, 0.2801, 0.4627], ["H", "2i", 0.1181, 0.6374, 0.28], ["H", "2i", 0.1324, 0.6977, 0.6034], ["H", "2i", 0.2078, 0.518, 0.8594], ["H", "2i", 0.2982, 0.5485, 0.367], ["H", "2i", 0.3042, 0.6171, 0.2235], ["H", "2i", 0.366, 0.998, 0.1638], ["H", "2i", 0.3694, 0.9324, 0.5442], ["S", "2i", 0.2995, 0.2502, 0.7423], ["S", "2i", 0.4471, 0.3283, 0.2012]]}}, "measured": ["Measured at an unlisted temperature: a = 6.806 Å, b = 9.691 Å, c = 9.758 Å, α = 90.57°, β = 109.66° and γ = 94.80° (Jiang et al., CrystEngComm, 2011; COD 7205367). The relaxed volume is 5.4% smaller. In the measured cell, the relaxed fractional coordinates put every atom but H within 0.18 Å of its measured place, and every H within 0.88 Å. A measured place of H is often rough, above all where it was found with X-rays, which hardly see H and put it too near the atom that it is bonded to."], "notes_on_the_results": {"notes": ["DFT reaches this structure both by itself and after a learned potential has taken the relaxation's first steps. No distortion of lower symmetry was looked for, except any that an order of spins or orbitals brings, so the crystal may be unstable against one.", "Its volume ends 5% smaller than in the measured structure from which it began. The calculation leaves out thermal and zero-point expansion.", "Through its 2 O and 4 N, Cd1 shares corners with 4 Cd (Cd–O–Cd 110 to 123°). Through its 2 O, 1 N and 2 S, Cd2 shares an edge with 1 Cd, and corners with 2 Cd (Cd–O–Cd 110 to 123°). That count leaves out C.", "The strongest bonds, judged by their lengths, form chains, and the shortest contact between those is H–H at 2.40 Å. Between atoms other than H it is C–C at 3.18 Å.", "No moments survive from a start with parallel spins.", "The band gap is direct, at Γ."]}, "run_times": {"relaxation_and_ground_state": ["The learned potential PET-MAD, first guess at the structure, which DFT may not use (51 atoms): 29 s on 4 vCPUs (Intel Xeon).", "r²SCAN+rVV10 single point, 2 runs (51 atoms, spin-polarised): 16 s (24 k-points) and 18 s (16 k-points) on 16 vCPUs (AMD EPYC).", "r²SCAN+rVV10 relaxation, 4 runs (51 atoms): from 14 s (24 k-points, 2 steps) to 68 s (16 k-points, 18 steps) on 16 vCPUs (AMD EPYC), summing to 2.7 min.", "r²SCAN+rVV10 single point with band energies, 2 runs (51 atoms, 24 k-points): 12 s (bands at 7 k-points) and 34 s (bands at 76 k-points) on 16 vCPUs (AMD EPYC).", "Together these used 66 vCPU-minutes."]}}